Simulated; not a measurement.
{"formula": "CoCO3", "space_group": "R-3c", "property": "electronic permittivity and Born charges", "method": {"name": "HSE06 perturbation theory, with the ions held, on the structure from r²SCAN+U (U = 2.3 eV on Co), in its magnetic order", "program": "dft", "known_error": "In our tests of HSE06 on 15 magnetic insulators, beside four in which it gave no value or didn't finish, the electronic permittivity was typically 6% from the measured one, and no crystal's mean error was much over 10%, except in two compounds of Eu, whose values were 20 and 51% too high."}, "notes": ["The indices and the reflectance, at normal incidence, hold well below the gap and above the vibrations, and the polarisability is by Clausius and Mossotti's relation. A single permittivity is a mean over directions, and the single index and the reflectance follow from the mean electronic permittivity. The principal indices are listed lowest first, and the birefringence is their spread.", "Tensors have x along a and y in the plane of a and b, and a Born tensor is that of the atom at its site's listed position, with a row for each direction of the field.", "The structure's stability wasn't tested in HSE06.", "The remaining notes are on the crystal's structure and ground state.", "In our tests on oxides, the gap in r²SCAN with a U missed measured ones by 0.5 eV on average, and was about as often too wide as too narrow.", "r²SCAN+U can choose the wrong magnetic order, or give one to a crystal that really has none."], "values": {"electronic_permittivity": 3.28, "refractive_index": 1.81, "principal_refractive_indices": [1.657, 1.882, 1.882], "birefringence": 0.225, "reflectance_below_the_gap": 0.083, "electronic_polarisability_Å3_per_formula_unit": 4.83, "electronic_permittivity_tensor": [[3.54, 0, 0], [0, 3.54, 0], [0, 0, 2.75]], "born_charges_e": [{"site": "Co", "mean": 2.38, "tensor": [[2.4, 0.23, 0], [-0.23, 2.4, 0], [0, 0, 2.34]]}, {"site": "C", "mean": 2.47, "tensor": [[3.47, 0, 0], [0, 3.47, 0], [0, 0, 0.46]]}, {"site": "O", "mean": -1.61, "tensor": [[-2.67, 0, 0], [0, -1.24, -0.31], [0, -0.24, -0.93]]}]}, "measured": ["The measured refractive index is 1.6, for visible light polarised along c (quoted by Fleischer et al., U.S. Geological Survey Bulletin 1627, 1984).", "The measured refractive index is 1.854, for light polarised in the basal plane, on a powder (Swanson et al., NBS Circular 539, 1960).", "An index that is measured with visible or near-infrared light lies above its long-wavelength limit, and the more so the nearer the light is to the gap.", "Measured: refractive index 1.6 (at 589 nm, along c, 298 K).", "Measured: size of the birefringence 0.254 (sphaerocobaltite)."], "structure": {"cell": {"a": 4.673, "c": 14.862}, "sites": [["Co", "6b", 0, 0, 0], ["C", "6a", 0, 0, 0.25], ["O", "18e", 0.275, 0, 0.25]], "relaxed_in": "r²SCAN+U (U = 2.3 eV on Co)", "starting_structure": "a measured one from the Crystallography Open Database"}, "ground_state": {"method": "r²SCAN+U", "program": "dft", "energy_above_hull_meV_per_atom": 0, "magnetic_order": "antiferromagnetic"}, "run_times": {"this_property": ["HSE06 single point (10 atoms, 25 k-points, spin-polarised): 28 s on 16 vCPUs (AMD EPYC).", "HSE06 DFPT permittivity and Born charges with their ground state (10 atoms, 25 k-points, 72-point k-mesh for the field's response in a reduced basis, 256-point k-mesh for the sum of the electric susceptibility, 3×3×3 k-mesh for the exact exchange in that response, spin-polarised): 15 min on 32 vCPUs (AMD EPYC).", "Together these used 8.4 vCPU-hours."]}}